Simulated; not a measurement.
{"formula": "AgCo4Se8", "space_group": "F-43m", "property": "relaxed structure and formation energy", "method": {"name": "r²SCAN", "program": "dft", "known_error": "On compounds other than oxides and halides in our tests, it missed measured formation enthalpies by 0.06 eV per atom and volumes by 1.6% on average. Its competing phases and elements may have used any of our builds. Put on one zero, their energies agreed within 0.13 meV per atom in nine of ten, but about one magnetic run in fifty ended in another state."}, "notes": ["A learned potential took the relaxation's first steps, and DFT finished it. No distortion of lower symmetry was looked for, except any that an order of spins or orbitals brings, so the crystal may be unstable against one.", "The hull is built from a list of measured and predicted phases of these elements, in the same method. Most of those were relaxed by a learned potential and then loosely by DFT, which in a few left the potential's cell as it was.", "In our tests the cohesive energies of 22 transition metals missed by 0.4 eV per atom on average, and a compound carries its elements' errors in proportion.", "The states at the Fermi level are averaged over about 0.1 eV.", "A label such as Se1 counts that element's sites, in the structure's order.", "The formation energy is relative to fcc Ag, ferromagnetic fcc Co (lower in r²SCAN than its usual form) and trigonal Se.", "Our list of phases has no other structure of this formula, so none was compared."], "values": {"formation_energy_eV_per_atom": -0.266, "energy_above_hull_meV_per_atom": 46, "cohesive_energy_eV_per_atom": 3.5, "band_gap_eV": 0.0, "states_at_fermi_level_per_eV_per_atom": 0.65, "unenhanced_sommerfeld_coefficient_mJ_per_K2_per_mol_of_atoms": 1.53, "density_g_per_cm3": 6.34, "volume_Å3_per_atom": 19.65, "magnetic_order": "none", "dimensions_of_bonding": 3, "is_polar": false, "nearest_neighbours_Å": {"Co–Se": 2.36, "Ag–Se": 2.48}, "neighbours": {"Ag": "4 Se at 2.48 Å [AgSe₄ tetrahedron]", "Co": "6 Se (3 at 2.36 and 3 at 2.39 Å) [CoSe₆ octahedron, angles 80 to 98°]", "Se1": "3 Co at 2.39 Å and 1 Ag at 2.48 Å", "Se2": "3 Co at 2.36 Å"}, "shortest_distances_of_other_pairs_Å": {"Co–Co": 3.49}, "lowest_mixture_of_other_formulas": [{"formula": "CoSe2", "space_group": "Pnnm", "share_of_atoms": 0.75, "formation_energy_eV_per_atom": -0.335, "structure_is_from": "the Materials Project"}, {"formula": "Co3Se4", "space_group": "Fd-3m", "share_of_atoms": 0.135, "formation_energy_eV_per_atom": -0.339, "structure_is_from": "the Materials Project"}, {"formula": "Ag2Se", "space_group": "P2_12_12_1", "share_of_atoms": 0.115, "formation_energy_eV_per_atom": -0.132, "structure_is_from": "the Materials Project"}], "energy_above_that_mixture_meV_per_atom": 46}, "structure": {"cell": {"a": 10.073}, "sites": [["Ag", "4a", 0, 0, 0], ["Co", "16e", 0.3775, 0.3775, 0.3775], ["Se", "16e", 0.1422, 0.1422, 0.1422], ["Se", "16e", 0.6118, 0.6118, 0.6118]], "relaxed_in": "r²SCAN", "before_relaxation": {"source": "a calculated one from the Alexandria database", "space_group": "F-43m", "cell": {"a": 10.163}, "sites": [["Ag", "4a", 0, 0, 0], ["Co", "16e", 0.3777, 0.3777, 0.3777], ["Se", "16e", 0.143, 0.143, 0.143], ["Se", "16e", 0.6106, 0.6106, 0.6106]]}}, "notes_on_the_results": {"notes": ["Through its 4 Se, Ag shares corners with 12 Co. Through its 6 Se, Co shares edges with 6 Co, and corners with 3 Ag.", "No lower state came from starting with parallel or opposed spins."]}, "run_times": {"relaxation_and_ground_state": ["The learned potential PET-OMat, first guess at the structure, which DFT may not use (13 atoms): 8 s on 4 vCPUs (Intel Xeon).", "r²SCAN single point, 11 runs (13 atoms): from 11 s (5×5×5 k-mesh, light settings) to 62 s (5×5×5 k-mesh, spin-polarised, light settings) on 4 vCPUs (Intel Xeon), summing to 4.9 min.", "r²SCAN single point, 6 runs (26 atoms, 64 k-points, spin-polarised, light settings): 26 to 75 s each on 16 vCPUs, summing to 5.3 min.", "r²SCAN relaxation (13 atoms, 6×6×6 k-mesh, 5 steps): 15 s on 16 vCPUs (Intel Xeon).", "r²SCAN single point with band energies (13 atoms, 6×6×6 k-mesh, bands at 47 k-points): 35 s on 4 vCPUs (Intel Xeon).", "Together these used 1.9 vCPU-hours."]}}